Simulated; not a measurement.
{"formula": "ScZr2Au6", "space_group": "C2/m", "property": "electric field gradients and quadrupole couplings", "method": {"name": "r²SCAN", "program": "dft", "known_error": "These runs use's own PAW data, which differ from the ground state's."}, "notes": ["The gradients are for atoms at rest. Vzz is the tensor's principal value of largest size. A coupling is the size of eQVzz/h, for the isotope's tabulated quadrupole moment Q (Stone, IAEA, INDC(NDS)-0833, 2021). A site's number counts its element's sites in the structure's order.", "Spin–orbit coupling is left out, which can move the gradients at and beside Au. In our tests it moved some heavy elements' by next to nothing, and Bi's in Bi₂Se₃ by over half."], "caution": "Some of these results are doubtful; see the notes after them.", "values": {"sites": {"Sc": {"Vzz_1e21_V_per_m2": 0.61, "asymmetry": 1.0, "isotope": "45Sc", "quadrupole_coupling_size_MHz": 3.22, "highest_NQR_line_MHz": 0.616}, "Zr": {"Vzz_1e21_V_per_m2": 3.36, "asymmetry": 0.26, "isotope": "91Zr", "quadrupole_coupling_size_MHz": 14.3, "highest_NQR_line_MHz": 4.23}, "Au1": {"Vzz_1e21_V_per_m2": -8.77, "asymmetry": 0.29, "Vzz_axis": "along its bonds to Au and Sc", "isotope": "197Au", "quadrupole_coupling_size_MHz": 116, "highest_NQR_line_MHz": 58.8}, "Au2": {"Vzz_1e21_V_per_m2": -14.4, "asymmetry": 0.71, "Vzz_axis": "at 32° to its shortest bond (to Au)", "isotope": "197Au", "quadrupole_coupling_size_MHz": 190, "highest_NQR_line_MHz": 103}}}, "structure": {"cell": {"a": 5.006, "b": 15.526, "c": 5.009, "beta": 119.64}, "sites": [["Sc", "2a", 0, 0, 0], ["Zr", "4h", 0, 0.1642, 0.5], ["Au", "4i", 0.3311, 0, 0.6685], ["Au", "8j", 0.1693, 0.3353, 0.8353]], "relaxed_in": "r²SCAN", "starting_structure": "a calculated one from the Alexandria database"}, "ground_state": {"method": "r²SCAN", "program": "dft", "energy_above_hull_meV_per_atom": 47, "magnetic_order": "none"}, "notes_on_the_results": {"notes": ["By Löwdin's projections in the DFT code, Au1's d orbitals hold 9.62 electrons, and dxy + dx²−y² − (dxz + dyz)/2 − dz² is +0.03, with z along the axis of Vzz; Au2's d orbitals hold 9.59 electrons, and dxy + dx²−y² − (dxz + dyz)/2 − dz² is +0.04, with z along the axis of Vzz. These counts move charge from anions to cations, so they compare only between sites with like neighbours, and to about 0.03 electron. A positive imbalance makes Vzz more positive, but uneven p orbitals, which aren't counted, often outweigh it.", "The gradient at Au1 and Au2 is less sure than the known error says. Those of linear gold(I) were 11 to 38% too small, and those of square-planar gold(III) up to 1.9 mm/s off, most of all where the measured one is near zero.", "At Sc and Zr, a coarser mesh of k-points may change the gradient by up to a quarter, or by 0.04 × 10²¹ V/m² where it is small.", "Where the asymmetry is near 1, Vzz's sign and axis say little."]}, "run_times": {"this_property": ["r²SCAN single point with electric field gradients (9 atoms, 2,808 k-points): 52 s on 16 vCPUs (Intel Xeon).", "r²SCAN single point with electric field gradients on a coarser k-mesh as a check (9 atoms, 1,404 k-points): 56 s on 16 vCPUs (Intel Xeon).", "r²SCAN single point (9 atoms, 600 k-points): 18 s on 16 vCPUs (AMD EPYC).", "Together these used 34 vCPU-minutes."]}}